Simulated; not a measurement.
{"property": "capture of carriers at a defect's level", "host": "monoclinic ZrO₂", "formula": "ZrO2", "space_group": "P2_1/c", "defect": "N on a site of O", "symbol": "N_O", "level": "(+3/+2)", "lies_on": "site 2 of O's 2 kinds (3 Zr at a mean 2.09 Å in the crystal)", "method": "Every value is calculated by DFT, and not measured, in our plane-wave PAW DFT code. Each is under its method's name: the screened hybrid HSE06; DD-r²SCAN, which is r²SCAN with a share of 1/ε∞ = 0.206 of unscreened exact exchange; the middle-range hybrid HISS; or plain r²SCAN, whose gap is too narrow. The cell has 144 sites, on r²SCAN's lattice, with one mean-value k-point and smooth cutoffs centred on 510 eV (HSE06 and HISS) and 540 eV (DD-r²SCAN and r²SCAN). Each charge's start came from a search of many sites, shapes and spins in r²SCAN and HSE06, on an earlier build. HSE06 relaxed those starts. To find two states that a downhill path joins, one charge's structure is then given the other charge and relaxed. Each method relaxed both states at those spins, and followed each along the line through the minima, with closed shells kept unpolarised. Lower electronic states were searched for at both minima's structures, and not at the other points. The points take a looser SCF tolerance than the default, which moved a test's energy by under 0.2 meV. Where the carrier leaves its orbital on the defect, the difference of the two curves is extended as a straight line. Levels have Kumagai and Oba's correction (Phys. Rev. B 89, 195205), and count from that method's own band edges. The ions beyond the cell are added, as a second vibration that a point charge displaces, to the relaxation energies, Huang–Rhys factors, light, barriers and cross-sections. Cross-sections follow Alkauskas, Yan and Van de Walle (Phys. Rev. B 90, 075202), on each method's anharmonic curves. All take HSE06's electron–phonon coupling with the bands within 26 meV of the edge, uncorrected for the cell's charge, and a point charge's Sommerfeld factor at HSE06's harmonic mean mass. That analysis is by our own code. There is no spin–orbit coupling, dispersion term, vibrational entropy or narrowing of the gap by vibrations.", "lab_check": {"result": "This kind missed most of the marks that were set before it was compared with measurements. Only its levels passed. The figures are HSE06's, mostly for Si, Ge and GaN, and no gate oxide or silicon nitride was checked.", "levels": "Passed in HSE06 and DD-r²SCAN, and missed in the other two. 55 of 57 were found, and missed by 0.13 eV on average (10% of the gap), and by up to 0.67. DD-r²SCAN's missed by 0.13, HISS's by 0.18 and r²SCAN's by 0.28. Differences within a host missed by 0.14 eV, which is 90% of their mean size, though those over 0.2 eV had the right sign in 93% of pairs. The only three in oxides (Ga₂O₃ and ZnO) were all about 0.4 eV too shallow (34 to 71% of their depth). HSE06's gaps of GaN and AlN are 8% too narrow, and the other hybrids' 5 to 16% too wide. Oxides' gaps may be further off.", "relaxation_energies": "Missed. 20 were too large by 0.17 eV on average (53% of the measured mean), as an offset and not a factor, and the other hybrids' were larger still. In GaN about 0.07 eV of that comes from how the measured ones are defined. Changes within a host were good to 28%, and those over 0.1 eV had the right sign in 96% of pairs. Ten phonon energies were 37% too low, largely as they leave out the ions beyond the cell.", "light": "Missed. All 16 energies were too low, by 0.45 eV on average (17%; DD-r²SCAN's missed by 12% and HISS's by 11%) and by up to 1.3 in ZnO, though changes over 0.2 eV within a host all had the right sign. Ten widths in GaN were within 11% on average, but their order was unreliable.", "cross_sections": "Missed badly. 30 of 44 got a value. The 16 that release under three times their relaxation energy were off by a median factor of 10, and by up to 10⁵. The other 14 were off by a median factor of about 6,000, and by up to 10¹⁰ or more, nearly all too low, as were all 7 at attractive centres.", "barriers": "Missed. The cross-sections' own had a value for only 11, which missed by 0.02 eV on average, or as much as their size. Of the 16 classical barriers on the curves, 8 were under 0.1 eV, and the rest were 0.12 to 2.3 eV. So a high barrier or a small cross-section here doesn't show that the real capture is slow."}, "known_error": "A random sample, of 69 levels of 25 defects, was repeated in HSE06 in a cell about twice as large, at one k-point. In gaps over 2 eV the levels moved by 0.3% of the gap on average, the relaxation energies by 1.5% of their mean and the barriers by 5% of theirs. In narrower gaps those were 1.3%, 7% and 27%, the last mostly in a few cases. Cross-sections typically moved under twofold, but at worst by over 10⁵ (in Ge). By the later, fuller set of those repeats, about one in nine distances between the minima, and one in seven Huang–Rhys factors, moved by 10% or more. Searching 26 crossings in all coordinates changed their barriers by about 20% of their mean, and lowered 5 by over 0.1 eV. In a small cell, VASP's HSE06 repeated 172 sums of the two relaxation energies to 0.3% of their mean in the wider gaps, and to 0.5% in the narrower. In one more it ended in another electronic state, and was 55% higher. A barrier that rests on an extended curve is rough. Searching 61 defects again, with three times the random moves, found a lower state at 7 of their 183 stable charges (4%).", "definitions": "Q is the mass-weighted distance along the straight line from the higher charge's minimum (x = 0) to the lower's (x = 1). A charge's relaxation energy is its energy at the other's structure above its own minimum. Its phonon energy is from the cell's curvature along Q about that minimum, and its Huang–Rhys factor counts the phonons in its relaxation. A barrier on the curves is the least classical energy at which the two states meet, with the carrier at its band's edge. Tunnelling or a crossing off the line can make a real activation energy far lower, and a repulsive centre's field adds to it. Marcus's is (released − λ)²/4λ, for the mean relaxation energy λ, where the two are within twofold. A capture is inverted if it releases more than the final charge's relaxation energy. Light's energies are vertical ones, between the level and that band's edge. They're given where they lie in the gap and both charges keep the carrier on the defect, and don't show that it glows. A width is at half height, for a Gaussian. It takes one vibration along the line for all those in the cell, and so is narrower than they would give wherever soft and stiff ones both take part. A cross-section is for direct capture by many phonons alone, into one final structure, and is the coefficient over √(3kT/m), with the density-of-states mass. It leaves out capture through excited or hydrogen-like states, other vibrations, Auger capture and light, so a real one can be far larger. The carrier is taken to be in its band, though many oxides trap holes by themselves. A host's atom between the sites, with an empty site beside it, has sometimes just swung aside by about 1 Å, with its bonds whole. A small v is a vacancy.", "notes_with_values_in_HSE06_unless_they_name_another_method": ["In this host HSE06 traps a hole with no defect, about 0.18 eV from its band's edge. So a defect binds one only by as much as its level is deeper than that.", "Some of these results are doubtful; see the notes after them."], "band_gap_eV": {"HSE06": 5.29, "DD-r²SCAN": 6.01, "HISS": 6.14, "r²SCAN": 4.15}, "level_above_valence_band_eV": {"HSE06": 0.69, "DD-r²SCAN": 0.85, "HISS": 1.0, "r²SCAN": 0.02}, "distance_between_the_minima_u½Å": {"HSE06": 2.46, "DD-r²SCAN": 2.44, "HISS": 2.48, "r²SCAN": 2.25}, "longest_move_of_an_atom_Å": {"HSE06": 0.25, "DD-r²SCAN": 0.25, "HISS": 0.27, "r²SCAN": 0.21}, "part_of_each_relaxation_energy_from_ions_beyond_the_cell_eV": 0.27, "states": [{"charge": 3, "net_spin_μB": 0, "structure_in_HSE06": "One N lies 0.98 Å from a 3-fold site of O, with 1 O at 1.25 Å and 2 Zr at 2.22 to 2.32 Å.", "relaxation_energy_eV": {"HSE06": 1.21, "DD-r²SCAN": 1.26, "HISS": 1.44, "r²SCAN": 0.84}, "phonon_energy_meV": {"HSE06": 36, "DD-r²SCAN": 38, "HISS": 39, "r²SCAN": 34}, "Huang_Rhys_factor": {"HSE06": 29.0, "DD-r²SCAN": 29.0, "HISS": 33.0, "r²SCAN": 20.0}}, {"charge": 2, "net_spin_μB": 1, "structure_in_HSE06": "One N lies 0.90 Å from a 3-fold site of O, with 1 O at 1.37 Å and 2 Zr at 2.15 to 2.26 Å.", "relaxation_energy_eV": {"HSE06": 1.45, "DD-r²SCAN": 1.48, "HISS": 1.6, "r²SCAN": 1.17}, "phonon_energy_meV": {"HSE06": 42, "DD-r²SCAN": 42, "HISS": 44, "r²SCAN": 39}, "Huang_Rhys_factor": {"HSE06": 31.0, "DD-r²SCAN": 32.0, "HISS": 33.0, "r²SCAN": 26.0}}], "electron_capture": {"reaction": "N_O(+3) + e⁻ → N_O(+2)", "centre": "attractive", "energy_released_eV": {"HSE06": 4.6, "DD-r²SCAN": 5.16, "HISS": 5.14, "r²SCAN": 4.14}, "barrier_rests_on_an_extended_curve_in": "DD-r²SCAN", "Marcus's_barrier_eV": {"HSE06": 2.01, "DD-r²SCAN": "over 2.5", "HISS": 2.16, "r²SCAN": 2.42}, "emitted_light_eV": {"HSE06": 3.15, "DD-r²SCAN": 3.69, "HISS": 3.54, "r²SCAN": 2.96}, "its_width_at_0_K_eV": {"HSE06": 0.63, "DD-r²SCAN": 0.64, "HISS": 0.66, "r²SCAN": 0.58}, "doubts_on_the_cross_section": "In HSE06 the capture releases over three times its relaxation energy, where one vibration gives far too little, and other routes usually take over. An attractive centre often captures much faster through its hydrogen-like states.", "direct_multiphonon_cross_section_at_300_K_cm²": {"HSE06": "under 1e-24", "DD-r²SCAN": "under 1e-24", "HISS": "under 1e-24", "r²SCAN": "under 1e-24"}, "in_HSE06": {"coupling_eV_per_u½Å": 0.024, "coupling_taken_at": "N_O(+3)", "Sommerfeld_factor_at_300_K": 29.0}}, "hole_capture": {"reaction": "N_O(+2) + h⁺ → N_O(+3)", "centre": "repulsive", "energy_released_eV": {"HSE06": 0.69, "DD-r²SCAN": 0.85, "HISS": 1.0, "r²SCAN": 0.02}, "barrier_on_the_curves_eV": {"HSE06": 0.07, "DD-r²SCAN": 0.04, "HISS": 0.04}, "Marcus's_barrier_eV": {"HSE06": 0.08, "DD-r²SCAN": 0.05, "HISS": 0.04, "r²SCAN": 0.24}, "absorbed_light_that_frees_the_carrier_eV": {"HSE06": 2.14, "DD-r²SCAN": 2.32, "HISS": 2.59, "r²SCAN": 1.19}, "doubts_on_the_cross_section": "A point charge overstates the repulsion of so heavy or weakly screened a carrier.", "direct_multiphonon_cross_section_at_300_K_cm²": {"HSE06": 1.3e-19, "DD-r²SCAN": 3.4e-19, "HISS": 3.4e-19, "r²SCAN": 8e-23}, "its_range_among_the_hybrids_in_decades": 0.4, "in_HSE06": {"coupling_eV_per_u½Å": 0.047, "coupling_taken_at": "N_O(+3)", "Sommerfeld_factor_at_300_K": 2.9e-05, "coefficient_at_300_K_cm³_per_s": 8.3e-13, "cross_section_cm²": {"150 K": 3.3e-21, "450 K": 8e-19}, "its_activation_energy_near_300_K_eV": 0.13}}, "agreement_between_methods": {"the_level_lies": {"in the gap's lower half": "HSE06, DD-r²SCAN, HISS and r²SCAN"}, "the_lower_barrier_on_the_curves_is": {"the hole's": "HSE06, DD-r²SCAN, HISS and r²SCAN"}, "the_electron's_capture_is": {"inverted": "HSE06, DD-r²SCAN, HISS and r²SCAN"}, "the_hole's_capture_is": {"not inverted": "HSE06, DD-r²SCAN, HISS and r²SCAN"}, "range_of_λ_among_the_hybrids_as_percent_of_its_mean": 13}, "atoms_in_HSE06": {"orbital_that_takes_the_carrier": "By Löwdin's projections at x = 0.5 and one k-point, which can make like atoms differ, it has 57% on N1 (mostly p), 18% on O1 (mostly p) and 6% on O2 (mostly p), and 1% on the half of the atoms that is furthest from the defect.", "bonds_and_near_distances_that_change_most_Å_from_+3_to_+2": ["O1–Zr1 2.552 → 2.290", "Zr5–O2 2.227 → 2.085", "Zr3–O1 2.418 → 2.291", "O1–N1 1.246 → 1.367", "Zr4–O1 2.383 → 2.303", "Zr1–N1 2.224 → 2.150"], "columns": "atom | place at x = 0, in Å from the defect's middle | move to x = 1, in Å | moments at x = 0 and 1, in μB | Bader charges likewise", "nearest_atoms": ["N1 | 0.00 0.00 0.00 | 0.07 0.07 0.06 | 0.00 0.67 | -0.14 -0.50", "O1 | 0.10 -0.12 -1.24 | 0.13 -0.22 0.00 | 0.00 0.14 | -0.72 -0.89", "Zr1 | 1.49 -1.62 0.29 | -0.07 0.04 -0.02 | 0.00 0.02 | 2.65 2.65", "Zr2 | -1.84 1.27 0.62 | 0.07 0.00 -0.03 | 0.00 0.02 | 2.69 2.70", "O2 | -0.40 -2.32 -0.04 | 0.00 -0.20 -0.03 | 0.00 0.03 | -1.29 -1.34", "O3 | -2.43 -0.27 -0.74 | 0.04 -0.01 0.00 | 0.00 0.01 | -1.37 -1.37", "O4 | -0.42 2.60 -0.09 | -0.05 0.14 0.03 | 0.00 0.02 | -1.31 -1.32", "Zr3 | -1.37 -1.89 -1.99 | 0.06 0.00 0.04 | 0.00 0.02 | 2.70 2.72", "Zr4 | 1.86 0.91 -2.48 | -0.07 -0.04 0.06 | 0.00 0.02 | 2.73 2.74", "Zr5 | -1.63 -4.02 0.71 | 0.01 0.00 -0.01 | 0.00 0.00 | 2.75 2.74"]}, "curves_in_HSE06": {"columns": "x | Q in u½Å | the cell's energy in eV above its own minimum, of N_O(+3) | of N_O(+2). Brackets mark a point that the curve leaves out, as one charge's electrons are changing their state there or before it, and a dash one that wasn't obtained.", "points": ["-1.74 | -4.29 | 2.621 | (6.816)", "-1.27 | -3.12 | 1.397 | 5.136", "-0.81 | -2.00 | 0.588 | 3.501", "-0.38 | -0.94 | 0.134 | 2.157", "0.00 | 0.00 | 0.000 | 1.181", "0.25 | 0.62 | 0.059 | 0.681", "0.50 | 1.23 | 0.239 | 0.309", "0.75 | 1.85 | 0.536 | 0.079", "1.00 | 2.46 | 0.939 | 0.000", "1.33 | 3.29 | 1.604 | 0.145", "1.68 | 4.14 | (2.367) | 0.604", "2.03 | 5.00 | (3.211) | 1.401", "2.40 | 5.92 | – | 2.598"]}, "host_crystal": {"primitive_cell_Å": ["5.1534 0.0000 -0.0098", "0.0000 5.2249 0.0000", "-0.8617 0.0000 5.2606"], "supercell_matrix": [[-1, -2, -1], [1, -2, 1], [-2, 1, 1]], "nearest_image_Å": 12.5, "means_over_directions_in_r²SCAN": {"optical_permittivity": 4.86, "static_permittivity": 20.1, "mean_longitudinal_optical_phonon_meV": 87}, "masses_of_one_band_and_valley_in_HSE06": {"electron": {"density_of_states": 3.1, "harmonic_mean": 1.4}, "hole": {"density_of_states": 3.3, "harmonic_mean": 2.6}}}, "notes_on_the_results": {"notes_with_values_in_HSE06_unless_they_name_another_method": ["This N_O(+3) lies 0.67 eV above the lowest that was found at that charge, and so is metastable. The level between the two charges' lowest states is at 1.36 eV from the valence band's edge.", "N_O(+3) is never the lowest charge (a negative U), by at least 0.16 eV: +4 and +2 are equal at 1.52 eV from the valence band's edge.", "At its own structure N_O(+3) has a lower electronic state than the one whose values are given: by 0.25 eV in HSE06 (net spin 2 μB), 0.45 eV in DD-r²SCAN (net spin 2 μB), 0.45 eV in HISS (net spin 2 μB) and 0.22 eV in r²SCAN (net spin 2 μB).", "At the other charge's structure N_O(+3) has a lower electronic state than the one whose values are given: by 0.41 eV in HSE06 (net spin 2 μB), 0.59 eV in DD-r²SCAN (net spin 2 μB), 0.59 eV in HISS (net spin 2 μB) and 0.35 eV in r²SCAN (net spin 2 μB).", "With no defect, this host traps two holes in HSE06 as an O–O bond, and this level is little deeper than that, if at all. "]}, "run_times": ["HSE06 relaxation and search for lower electronic states in our DFT code, 4 runs (144 atoms): 25 to 52 s each on one H100.", "HSE06 in our DFT code: both charges' relaxations, the points of both curves, and the searches for lower electronic states (144 atoms): 284 s on one H100.", "HSE06 relaxation of the perfect supercell, and band edges in the primitive cell, in our DFT code (144 atoms): 16 s on one H200.", "HSE06 electron–phonon couplings with the band edges in our DFT code (144 atoms): 52 s on one H100.", "DD-r²SCAN in our DFT code: both charges' relaxations, the points of both curves, and the searches for lower electronic states (144 atoms): 281 s on one H100.", "DD-r²SCAN relaxation of the perfect supercell, and band edges in the primitive cell, in our DFT code (144 atoms): 24 s on one H200.", "HISS in our DFT code: both charges' relaxations, the points of both curves, and the searches for lower electronic states (144 atoms): 315 s on one H100.", "HISS relaxation of the perfect supercell, and band edges in the primitive cell, in our DFT code (144 atoms): 33 s on one H200.", "r²SCAN in our DFT code: both charges' relaxations, the points of both curves, and the searches for lower electronic states (144 atoms): 1,114 s on 32 vCPUs (AMD EPYC 9755).", "r²SCAN relaxation of the perfect supercell, and band edges in the primitive cell, in our DFT code (144 atoms): 12 s on 32 vCPUs (AMD EPYC)."]}